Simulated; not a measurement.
{"formula": "MgCoGa", "space_group": "I4mm", "property": "altermagnetism and spin splitting", "method": {"name": "r²SCAN", "program": "dft", "known_error": "Its classing of a given order agreed with a second analysis for all 137 antiferromagnets in our tests, so it is as sure as the calculated order and structure."}, "notes": ["In the calculated order, spins are opposed in half of the Co–Co pairs at 3.07 Å and in all at 4.34 Å. The real crystal's pattern can be another.", "The remaining notes are on the crystal's structure and ground state.", "r²SCAN puts the magnetic metals Cr, Fe and Co too low in energy beside many of their compounds, so one that has been made can seem unstable, most of all where that element is among its competing phases.", "r²SCAN can give a metal moments that are too large, or that the real one lacks, and can choose the wrong order."], "caution": "The crystal's structure or ground state is in some doubt; see the notes after the results.", "structure": {"cell": {"a": 3.07, "c": 9.219}, "sites": [["Mg", "2a", 0, 0, 0], ["Co", "2a", 0, 0, 0.3258], ["Ga", "2a", 0, 0, 0.7003]], "relaxed_in": "r²SCAN", "starting_structure": "a calculated one from the Alexandria database"}, "values": {"is_altermagnet": false, "largest_spin_moment_within_a_sphere_μB": 1.23}, "ground_state": {"method": "r²SCAN", "program": "dft", "energy_above_hull_meV_per_atom": 123, "magnetic_order": "antiferromagnetic"}, "notes_on_the_results": {"notes": ["It isn't an altermagnet, since a translation takes one spin's atoms to the other's, which makes the two spins' bands the same at every k-point. None of the orders that were searched is one.", "The remaining notes are on the crystal's structure and ground state.", "The crystal lies 123 meV per atom above another structure of this formula, one from OQMD in space group Imma.", "In its magnetic order, a distortion strains the crystal by up to 2.0%, which is averaged out in the structure that is given."]}}